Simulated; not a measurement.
{"formula": "La12SnSi6", "space_group": "Im-3", "property": "plasma frequency and Fermi velocity", "method": {"name": "r²SCAN", "program": "The DFT code and BoltzTraP2 26.3.1", "known_error": "In our tests on 28 metals, its plasma frequencies missed the measured ones by 13% in the median and were mostly too high, most of all in the magnets Fe and FeSn, at 1.7 and 2.6 times the measured."}, "notes": ["BoltzTraP2 interpolated the bands from 396 irreducible k-points. The sums over the Fermi surface are at 300 K, without spin–orbit coupling. The plasma frequency is Drude's, unscreened. All electrons are taken to have one mean free path λ, which isn't calculated. Correlations that make electrons heavier are left out."], "values": {"plasma_frequency_eV": 0.99, "rms_fermi_velocity_1e5_m_per_s": 1.44, "resistivity_times_mean_free_path_1e-16_ohm_m2": 83.0}, "structure": {"cell": {"a": 10.53}, "sites": [["La", "24g", 0, 0.1895, 0.298], ["Sn", "2a", 0, 0, 0], ["Si", "12e", 0.1112, 0, 0.5]], "relaxed_in": "r²SCAN", "starting_structure": "a calculated one from the Alexandria database"}, "ground_state": {"method": "r²SCAN", "program": "dft", "energy_above_hull_meV_per_atom": 53, "magnetic_order": "none"}, "notes_on_the_results": {"notes": ["On their own k-mesh, these sums have 0.56 states per eV and atom at the Fermi level."]}, "run_times": {"this_property": ["r²SCAN single point with band energies, 7 runs (19 atoms, 5×5×5 k-mesh): from 14 s (bands at 11 k-points) to 67 s (bands at 320 k-points) on 16 vCPUs, summing to 5.2 min.", "BoltzTraP2, band interpolation and Boltzmann transport, 4 runs (19 atoms, 12 bands): from 2 s (11 irreducible k-points) to 7 s (396 irreducible k-points) on 4 vCPUs (AMD EPYC), summing to 15 s.", "Together these used 84 vCPU-minutes."]}}